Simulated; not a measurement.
{"formula": "Cu2HgO4", "space_group": "I4_1/a", "property": "point defect", "of": {"defect": "Hg on Cu's site"}, "method": {"name": "r²SCAN supercell at one k-point, searched from several starting structures in PBEsol, corrected for its size, and set against HSE06's band edges", "program": "VASP 6.6.1, with our DFT code for the band edges and the permittivity, and pydefect 0.10.1 for the correction"}, "notes": ["Charges from +1 to −1 were calculated, in a supercell of 84 atoms whose images lie 10.2 Å apart. There, at one mean-value k-point, away from Γ, VASP relaxed eight defect structures with PBEsol, and then, with r²SCAN, the best at each charge that the defect held. A relaxation stops, often at its first step in the second functional, once it is predicted to gain under 4 meV more in the first or 8 meV in the second, and that gain is counted. One that runs out of steps may have up to 50 meV left. The size correction (after Kumagai and Oba) uses a static permittivity of 14.0 to 18.8 by axis, from our DFT code's perturbation theory with r²SCAN. That functional gives this crystal a direct gap of only 0.51 eV, so the permittivity is a rough one, from a coarse k-mesh that avoids the points of high symmetry."], "caution": "Some of these results are doubtful; see the notes after them.", "structure": {"origin_choice": 2, "cell": {"a": 5.762, "c": 9.348}, "sites": [["Cu", "8c", 0, 0, 0], ["Hg", "4b", 0, 0.25, 0.625], ["O", "16f", 0.1367, 0.0211, 0.824]], "relaxed_in": "r²SCAN", "starting_structure": "a calculated one, made by putting other elements into a structure from the Materials Project or the Crystallography Open Database and relaxing it with the learned potential PET-OMat"}, "values": {"host_band_gap_eV": 1.61, "stable_charges": [1, 0], "transition_levels": [{"charges": "+1/0", "above_valence_band_eV": 1.15, "below_conduction_band_eV": 0.46}], "formation_energy_with_fermi_level_at_valence_band_top_eV": {"+1": 0.45, "0": 1.6, "-1": 3.79}, "formation_energy_with_fermi_level_in_mid_gap_eV": 1.25, "growth_for_these_energies": {"chemical_potentials_from_elements_at_0_K_eV": {"Hg": -0.78, "Cu": -1.52}, "in_equilibrium_with": ["solid Cu₃O₄ (structure by analogy)", "solid HgO from the Materials Project"]}, "unpaired_electrons": {"+1": 0, "0": 1}}, "ground_state": {"method": "r²SCAN", "program": "our DFT code", "energy_above_hull_meV_per_atom": 0, "magnetic_order": "none"}, "notes_on_the_results": {"notes": ["Aligned by the mean electrostatic potential, HSE06's valence-band top lies 0.87 eV below r²SCAN's, and its conduction-band bottom 0.34 eV above r²SCAN's, whose gap is 0.39 eV with the supercell's settings. These values leave out spin–orbit coupling, which narrows the ground state's gap by 0.02 eV. Unless it is said below, a deep level stays put while those edges move, so its depth changes by that edge's shift.", "At a charge of 0, with one unpaired electron and 68% of the atoms' spin on one Hg and four O, it has 4 O at 2.08 Å, where Cu had 4 O at 1.83 Å. At a charge of +1, it has 4 O at 2.03 Å, where Cu had 4 O at 1.83 Å.", "By these energies the crystal can't form from O₂ at 1000 K and 1 bar (−1.10 eV for O), so the growth that needs the least of that gas is taken, whether or not it is the best.", "Not every starting structure settled in the search for a distortion that traps an electron at a charge of +1, so a lower state at a charge of 0 may have been missed.", "At a charge of −1, where it isn't stable, the last carriers may be the band's own, which only so small a cell holds near the defect. This Hg has no valence electron left to give once the defect's charge is −1, so at +1 the further holes are on the host's atoms. Only the nearest neighbours are listed, so longer bonds may be left out.", "The remaining notes are on the crystal's structure and ground state.", "Learned potentials relaxed some other structures of this formula and put them higher, and DFT didn't calculate them, so one may still be lower.", "In r²SCAN, a gap as narrow as this crystal's is often half the real one, or less."], "on_the_method": {"known_error": "This sort of defect wasn't checked systematically, but donors' levels deeper than 0.1 eV were 0.4 eV from measured ones on average, and anion vacancies' 0.6 eV; formation energies were 0.5 eV off for Schottky and Frenkel pairs, nearly all in halides, and a like calculation of neutral oxygen vacancies was 0.8 eV off."}}, "run_times": {"this_property": ["Our DFT code, r²SCAN single point (14 atoms, 4×4×4 k-mesh): 6 s on 4 vCPUs (Intel Xeon).", "Our DFT code, HSE06 single point with band energies (14 atoms, 5×5×5 k-mesh, bands at 1 k-point): 1.8 min on 16 vCPUs (Intel Xeon).", "Our DFT code, r²SCAN single point with band energies (14 atoms, 5×5×5 k-mesh, bands at 4 k-points): 6 s on 4 vCPUs (Intel Xeon).", "Our DFT code, r²SCAN DFPT permittivity and Born charges with their ground state (14 atoms, 4×4×4 k-mesh): 4.7 min on 16 vCPUs (Intel Xeon).", "Our DFT code, r²SCAN DFPT Γ-point phonons with their ground state (14 atoms, 4×4×4 k-mesh): 16 min on 16 vCPUs (Intel Xeon).", "pydefect, finite-size charge corrections, 8 runs: 2 to 3 s each on 4 vCPUs (Intel Xeon), summing to 17 s.", "Its runs, timed or not, include those on the perfect crystal, and any on an element, but not those behind its hull of competing phases."]}}